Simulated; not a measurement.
{"subject": "Diffusion of one Nb adatom on monolayer 1T-ZrS₂", "series": ["Adatoms on monolayer 1T-ZrS₂, in which the adatom changes", "Nb adatoms on free-standing monolayers, in which the monolayer changes"], "substrate": "The cell has Zr₁₆S₃₂ and one adatom, in 14.71 × 14.71 Å at 60°, and is 18.4 Å high. The sheet is free-standing, with no atom held, and its unstrained r²SCAN+rVV10 lattice constant is 3.678 Å. The clean slab was relaxed in each semilocal method, also from one random shake, which found nothing lower by over 0.02 eV.", "method": {"r²SCAN+rVV10": "Plane-wave PAW in the DFT code, with a cutoff of 450 eV (the middle of a smooth one), 2 × 2 k-points centred on Γ, Gaussian smearing of 0.01 eV extrapolated to zero, and a dipole correction. Spin is collinear, with a free moment. Each site and saddle is converged to 0.03 eV/Å on DFT's own forces, and each saddle's DFT curvature along its path is negative or nearly zero, unless a doubt says otherwise. Forces had an SCF tolerance of 1e-6 eV an atom, which is looser than the default. Each energy had the default, and the program's search for lower electronic states.", "rev-vdW-DF2": "Converged in the same way at its own lattice constant (-0.4%), with a cutoff of 420 eV. Its points began at r²SCAN+rVV10's, and it had no search of its own for other sites or paths.", "PBEsol": "Converged in the same way at its own lattice constant (-1.2%), with a cutoff of 420 eV. Its points began at r²SCAN+rVV10's, and it had no search of its own for other sites or paths.", "HSE06+D3(BJ)": "Single points on r²SCAN+rVV10's structures, at 420 eV, with the search for lower electronic states. D3 has its published weights, under which its coefficients can jump along a path, so the barriers are HSE06's without it. Only each route's highest saddle was repeated.", "search": "The learned potential PET-MAD-S v1.6.0 and then PET-OMat-S v1.0.0, corrected to this case's 28 r²SCAN+rVV10 points, proposed the structures. From 8 unlike places it found 2 sites and traced 2 paths between sites. Exchange with the surface's atoms isn't covered. Every energy here is DFT's, but which sites a saddle joins, and the stability of each point in other directions, rest on that corrected potential.", "left_out": "The energies have no zero-point or thermal part, and no spin–orbit coupling. The cell is neutral, and the surface has no defects but those named."}, "known_errors": ["Against 87 measured barriers on flat faces, mostly of metals, r²SCAN+rVV10's median error is 26% (0.08 eV), more often too high than too low, which misses our mark of 20%. Between cases that share an adatom or a substrate and differ by over 0.1 eV, it has the right order in 169 of 186 pairs, with a mean error of 47% of the mean difference. The measurements have errors too, and those of different laboratories sometimes differ severalfold. Only 9 of them aren't on metals (Ge(001), Si(001), TiO2(110), graphene), and there the median error is 31% (0.09 eV), or 26% in PBEsol.", "Against 26 measured adsorption energies of metal atoms, nearly all on metals, r²SCAN+rVV10's median error is 26% (0.53 eV; always guessing the measured median gives 15%), and it binds too strongly in 21. That misses our mark of 10%.", "A harder search from other starts, begun on another potential, was made for 10 random cases of this sort. It changed 1 of 8 barriers by over 0.03 eV (+0.03 eV), and 1 more had a value in only one of the searches. Rearranged structures are only met by chance, and it met one over 0.1 eV below the usual search's lowest in none of those cases. In one its lowest site was 0.4 eV (15%) higher.", "In 5 random cases on sheets, a wider cell changed barriers by a mean of 0.01 eV (2% of their mean size) and at most 0.02 eV, and adsorption energies by a mean of 0.03 eV (1% of their mean size) and at most 0.08 eV. In 1 case the larger cell gave no barrier."], "meanings": "An adsorption energy is from the clean slab and the free atom, and is negative where the atom binds. A barrier for hopping is the highest saddle on the lowest route that was found from the adatom's lowest site to a copy of it, less that site's energy. A structure counts as rearranged, and not as a site, if an atom of the slab has left its place, or if the adatom lies over 2 Å below where it would touch the slab from above (by covalent radii).", "doubts": ["Some of these results are doubtful; see the notes after them."], "energies_eV": {"barrier for hopping, in the easiest direction": {"r²SCAN+rVV10": 1.347, "rev-vdW-DF2": 1.212, "PBEsol": 1.361, "HSE06": 1.446}, "adsorption energy": {"r²SCAN+rVV10": -5.014, "rev-vdW-DF2": -5.751, "PBEsol": -6.318, "HSE06+D3(BJ)": -5.22}}, "agreement_between_methods": ["The barrier for hopping spans 0.234 eV among these 4 methods, or 17% of their mean size.", "The adsorption energy spans 1.304 eV among these 4 methods, or 23% of their mean size.", "They agree on the sign of each energy that more than one of them gives."], "rates_per_second": {"about": "At 25, 100, 250 and 400 °C, for crossing one copy of that saddle from the site that its barrier counts from, by transition-state theory with no tunnelling or recrossing. Every method takes r²SCAN+rVV10's prefactors, which treat the adatom alone, on a held slab, as a quantum harmonic oscillator. The prefactors haven't been checked against measurements, and an error of 0.1 eV in a barrier changes a rate 49-fold at 25 °C and 5.6-fold at 400 °C.", "hopping, in the easiest direction": {"prefactor": "6.5e12, 6.4e12, 6.3e12, 6.3e12 (from vibrations of 5.6, 6.2 and 6.5 THz at the site, and 5.3 and 6.8 THz across the saddle)", "r²SCAN+rVV10": "1.1e-10, 4.1e-6, 6.7e-1, 5.2e2", "rev-vdW-DF2": "2.1e-8, 2.7e-4, 1.3e1, 5.3e3", "PBEsol": "6.4e-11, 2.7e-6, 4.9e-1, 4.1e2", "HSE06": "2.3e-12, 1.9e-7, 7.4e-2, 9.4e1", "fastest_over_slowest": "9.0e3, 1.4e3, 1.8e2, 56"}}, "routes_in_r²SCAN+rVV10": {"barrier for hopping, in the easiest direction": "Routes of this height span the whole plane. On the corrected potential one of them has 2 moves, of 2.1 and 2.1 Å, and advances by (1.8, -3.2) Å."}, "sites_and_saddles_in_r²SCAN+rVV10": {"lowest site": {"place": "the site above a chalcogen of the lower plane", "nearest_neighbours_A": "3 S at 2.36, 2 Zr at 3.01, 1 Zr at 3.22", "height_over_the_clean_slab's_outermost_atom_A": 0.85, "most_displaced_atom_of_the_slab": "S, by 0.19 Å", "adatom's_Bader_charge_e": 1.1, "adatom's_Hirshfeld_moment_muB": 0.57, "cell's_moment_muB": 1.0, "highest_filled_and_lowest_empty_level_at_the_sampled_k_points_from_the_vacuum_eV": {"r²SCAN+rVV10": [-5.3, -5.04], "HSE06+D3(BJ)": [-5.49, -4.82]}, "atoms_around_the_adatom_A": "Nb 0.00 0.00 0.00; S 0.09 2.23 -0.75; S 1.98 -1.04 -0.75; S -1.94 -1.12 -0.75; Zr -1.72 1.03 -2.24; Zr 0.04 -2.01 -2.24; Zr 1.87 1.08 -2.39; S 0.02 0.01 -3.83"}, "saddle of the hop": {"energy_over_the_lowest_site_eV": 1.347, "place": "0.9 Å from the site above Zr", "nearest_neighbours_A": "1 S at 2.34, 1 S at 2.35, 1 Zr at 2.76", "height_over_the_clean_slab's_outermost_atom_A": 0.88, "most_displaced_atom_of_the_slab": "S, by 0.39 Å", "adatom's_Bader_charge_e": 1.14, "adatom's_Hirshfeld_moment_muB": 1.44, "cell's_moment_muB": 1.0, "adatom's_rough_share_of_the_motion_along_the_path": 0.88, "atoms_around_the_adatom_A": "Nb 0.00 0.00 0.00; S -2.10 0.08 -1.03; S 2.11 0.08 -1.03; Zr 0.00 -0.88 -2.61; S 0.00 -2.68 -0.74; S 0.00 3.06 -0.74; Zr -1.84 2.27 -2.40; Zr 1.85 2.27 -2.40; S 0.00 1.30 -3.91"}, "other site 1": {"energy_over_the_lowest_site_eV": 0.71, "place": "the site above Zr", "nearest_neighbours_A": "3 S at 2.39, 1 Zr at 2.69", "height_over_the_clean_slab's_outermost_atom_A": 1.04, "most_displaced_atom_of_the_slab": "Zr, by 0.21 Å", "adatom's_Bader_charge_e": 1.19, "adatom's_Hirshfeld_moment_muB": 1.26, "cell's_moment_muB": 1.0, "atoms_around_the_adatom_A": "Nb 0.00 0.00 0.00; S 1.87 1.08 -1.02; S 0.00 -2.16 -1.02; S -1.87 1.08 -1.03; Zr 0.00 0.00 -2.69; S 3.64 -2.10 -1.03; S 0.00 4.20 -1.03; S -3.64 -2.10 -1.03"}}, "clean_surface": {"band_edges_on_a_Γ_centred_3x3_mesh_from_the_vacuum_eV": {"r²SCAN+rVV10": [-6.8, -5.26], "HSE06+D3(BJ)": [-7.11, -5.08]}, "the_same_at_the_k_points_of_the_adatom's_runs,_which_can_miss_the_edges": {"r²SCAN+rVV10": [-6.8, -5.27], "HSE06+D3(BJ)": [-7.11, -5.08]}}, "free_atom": {"moment_muB": {"r²SCAN+rVV10": 5.0, "rev-vdW-DF2": 5.0, "PBEsol": 5.0, "HSE06+D3(BJ)": 5.0}, "has_fractional_occupations_in": ["rev-vdW-DF2", "PBEsol"]}, "notes_on_the_results": {"doubts": ["In r²SCAN+rVV10 the saddle of the hop and other site 1 have partly filled or nearly touching levels, so the energy and moment there may depend on the cell and the k-mesh, and no polaron was sought.", "For the saddle of the hop, the program warned in HSE06+D3(BJ) of excitonic instability.", "In HSE06+D3(BJ) the saddle of the hop has partly filled or nearly touching levels, so the energy and moment there may depend on the cell and the k-mesh, and no polaron was sought."]}, "run_times": ["r²SCAN+rVV10 scan of a sheet's lattice constant in the DFT code (3 atoms): 15 s on 8 vCPUs (AMD EPYC).", "r²SCAN+rVV10 relaxation of a clean slab (48 atoms): 91 s on 16 vCPUs (AMD EPYC).", "search for sites and paths on the learned potential PET-MAD-S v1.6.0 (49 atoms): 83 s on 8 vCPUs (AMD EPYC).", "r²SCAN+rVV10 single points that steer the search in the DFT code, 4 runs (49 atoms): 16 to 29 s each on one H100.", "search for sites and paths on the learned potential PET-OMat-S v1.0.0, corrected to the DFT points so far, 3 runs (49 atoms): 85 to 127 s each on 8 vCPUs (AMD EPYC, Intel Xeon).", "r²SCAN+rVV10 points that settle a minimum, and its search for lower states, in the DFT code, 2 runs (49 atoms): 28 to 76 s each on one H100.", "r²SCAN+rVV10 points that settle a saddle, and its search for lower states, in the DFT code (49 atoms): 47 s on one H100.", "r²SCAN+rVV10 single point of a clean slab, with the search for lower states, in the DFT code (48 atoms): 91 s on 16 vCPUs (AMD EPYC).", "r²SCAN+rVV10 states of a free atom in the DFT code (1 atoms): 89 s on 8 vCPUs (AMD EPYC).", "r²SCAN+rVV10 single point of a clean slab, for its band edges, in the DFT code (48 atoms): 8 s on one H200.", "r²SCAN+rVV10 single points for the adatom's vibrations in the DFT code, 2 runs (49 atoms): 21 to 40 s each on one H100.", "rev-vdW-DF2 scan of a sheet's lattice constant in the DFT code (3 atoms): 20 s on 8 vCPUs (AMD EPYC).", "rev-vdW-DF2 relaxation of a clean slab, 2 runs (48 atoms): 13 to 60 s each on 16 vCPUs (AMD EPYC).", "rev-vdW-DF2 single point of a clean slab, with the search for lower states, in the DFT code (48 atoms): 45 s on 16 vCPUs (AMD EPYC).", "rev-vdW-DF2 states of a free atom in the DFT code (1 atoms): 267 s on 8 vCPUs (AMD EPYC).", "rev-vdW-DF2 points that settle a minimum, and its search for lower states, in the DFT code (49 atoms): 31 s on one H100.", "rev-vdW-DF2 points that settle a saddle, and its search for lower states, in the DFT code (49 atoms): 56 s on one H100.", "PBEsol scan of a sheet's lattice constant in the DFT code (3 atoms): 11 s on 8 vCPUs (AMD EPYC).", "PBEsol relaxation of a clean slab, 2 runs (48 atoms): 12 to 39 s each on 16 vCPUs (AMD EPYC).", "PBEsol single point of a clean slab, with the search for lower states, in the DFT code (48 atoms): 30 s on 16 vCPUs (AMD EPYC).", "PBEsol states of a free atom in the DFT code (1 atoms): 28 s on 8 vCPUs (AMD EPYC).", "PBEsol points that settle a minimum, and its search for lower states, in the DFT code (49 atoms): 27 s on one H100.", "PBEsol points that settle a saddle, and its search for lower states, in the DFT code (49 atoms): 36 s on one H100.", "HSE06+D3(BJ) single point of a clean slab, with the search for lower states, in the DFT code (48 atoms): 27 s on one H200.", "HSE06+D3(BJ) states of a free atom in the DFT code (1 atoms): 329 s on 8 vCPUs (AMD EPYC 9755).", "HSE06+D3(BJ) single point of a clean slab, for its band edges, in the DFT code (48 atoms): 14 s on one H200.", "HSE06+D3(BJ) single points, with the search for lower states, in the DFT code (49 atoms): 45 s on one H100."]}